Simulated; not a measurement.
{"formula": "Na3La2PuTe6", "space_group": "C2/m", "property": "magnetic ground state among collinear orders", "method": {"name": "r²SCAN+rVV10", "program": "dft", "known_error": "On compounds of Ce, Yb and the actinides in our tests, it told rightly whether a magnet has a net moment or is an antiferromagnet in 29 of 41, and gave moments to 30 of 43 that have no magnetic order."}, "notes": ["The moments are spins alone, and a site's is that within a sphere whose radius is about 0.4 of its atom's shortest bond.", "The values with spin–orbit coupling rest on a further run, with no atom moved and the spins started along c. All the others leave it out. A small change in an actinide's spin doesn't show that the coupling matters little.", "A partly filled 5f shell has several states in r²SCAN, and a calculation can end in one that is up to 0.1 eV per atom above the lowest, with another gap and another ranking of the magnetic orders.", "The moments on plutonium are the spins alone, without the orbital moment, which opposes the spin and is usually as large or larger. The real moments on plutonium, and their order, may be quite different, or they may vanish. With five 5f electrons plutonium's real moment is about 1 μB at most, and with six it is zero, so a larger spin here doesn't mean a larger real moment.", "With moments on an open 5f shell, the gap in r²SCAN+rVV10 was typically one to two thirds of HSE06's in our tests, both without spin–orbit coupling, which may narrow them.", "With spin–orbit coupling a gap in r²SCAN+rVV10 is usually too narrow, so it needn't be nearer the real one than the gap without."], "caution": "Some of these results are doubtful; see the notes after them.", "values": {"magnetic_order": "antiferromagnetic", "kind_of_order_is_decided_in_this_method": false, "net_moment_μB_per_formula_unit": 0.0, "site_moments_μB": {"Pu": [4.97, -4.97]}, "with_spin_orbit": {"sizes_of_spin_moments_μB": {"Pu": 4.78}}, "without_it_on_the_same_k_points": {"sizes_of_spin_moments_μB": {"Pu": 4.97}}, "list_of_orders": [{"order": "the ground state's order (spins opposed in all of the Pu–Pu pairs at 7.84 Å and all at 7.93 Å)", "energy_meV_per_magnetic_atom": -0.4}, {"order": "spins opposed in none of the Pu–Pu pairs at 7.84 Å and all at 7.93 Å", "energy_meV_per_magnetic_atom": -0.3}, {"order": "parallel spins", "energy_meV_per_magnetic_atom": 0}, {"order": "spins opposed in none of the Pu–Pu pairs at 7.84 Å and half at 7.93 Å", "energy_meV_per_magnetic_atom": 0.1}]}, "structure": {"cell": {"a": 7.954, "b": 13.732, "c": 7.835, "beta": 109.69}, "sites": [["Na", "2a", 0, 0, 0], ["Na", "4g", 0, 0.332, 0], ["La", "4h", 0, 0.1665, 0.5], ["Pu", "2d", 0, 0.5, 0.5], ["Te", "4i", 0.2535, 0, 0.7435], ["Te", "8j", 0.2448, 0.3364, 0.7439]], "relaxed_in": "r²SCAN+rVV10", "starting_structure": "a calculated one from the Alexandria database"}, "ground_state": {"method": "r²SCAN+rVV10", "program": "dft", "energy_above_hull_meV_per_atom": 0}, "notes_on_the_results": {"notes": ["By their coarse meshes of k-points, the list's energies can be several meV off.", "The magnetic order is undecided, since the lowest states are too close to rank with confidence. One of them has a net moment of 5.0 μB per formula unit, and the values are for another. Spins are opposed in all of the Pu–Pu pairs at 7.84 Å and in all at 7.93 Å. With its spins parallel, the net moment is 5.00 μB per formula unit, which counts the spin outside the spheres too.", "This is the lowest state found from six collinear starts. The list's distances and energies, per Pu, are from rougher runs with fewer k-points, on the structure relaxed from parallel spins. With the full k-points, and relaxed only where that promised a gain, this state lies 0.3 meV per Pu below parallel spins. Relaxing this order promised next to no gain, so its structure is the one to which the parallel start relaxed. The gap depends on the order: in r²SCAN+rVV10 and on the same k-points, another state, with a net moment of 5.0 μB per formula unit, has a gap that is 0.13 eV narrower. The list leaves out further states, from +1.9 up.", "The ground state's band edges weren't searched for again with spin–orbit coupling, so its gap with that may be too wide."]}}